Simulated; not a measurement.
{"formula": "BaLaCuS3", "space_group": "Pnma", "property": "band gap under pressure", "method": {"name": "r²SCAN, from cells of slightly less and more volume with the shape and atoms relaxed, at 0 K", "program": "dft", "known_error": "In our tests of r²SCAN on nine mostly stiff crystals without moments, the gap's dE/d ln V was on average 1.0 eV from the measured one and its dE/dP 7 meV per GPa, though a soft crystal's error per GPa can be many times that."}, "notes": ["The remaining notes are on the crystal's structure and ground state.", "r²SCAN puts Cu's and Ag's filled d levels too high, so such a compound's gap is typically 0.6 to 1.1 eV too narrow, and can close."], "values": {"gap_slope_with_pressure_meV_per_GPa": -15.3, "gap_slope_with_log_volume_eV": 1.0, "least_direct_gap_slope_with_log_volume_eV": 1.0, "hydrostatic_bulk_modulus_GPa": 65.4}, "structure": {"cell": {"a": 11.365, "b": 4.244, "c": 11.833}, "sites": [["Ba", "4c", 0.183, 0.25, 0.0086], ["La", "4c", 0.011, 0.25, 0.6814], ["Cu", "4c", 0.2533, 0.25, 0.2918], ["S", "4c", 0.1124, 0.25, 0.4402], ["S", "4c", 0.2747, 0.25, 0.7055], ["S", "4c", 0.4483, 0.25, 0.3497]], "relaxed_in": "r²SCAN", "starting_structure": "a calculated one from the Materials Project"}, "ground_state": {"method": "r²SCAN", "program": "dft", "energy_above_hull_meV_per_atom": 0, "band_gap_eV": 1.28, "magnetic_order": "none"}, "notes_on_the_results": {"notes": ["With 2% less and more volume (steps of 0.02 in ln V), and the shape and atoms relaxed, the pressure changes by +1.37 and −1.24 GPa, which is a bulk modulus of 65.4 GPa. Each 1% of volume changes a by 0.32%, b by 0.31% and c by 0.37%.", "The r²SCAN gap changes by −20 meV when squeezed and by +20 meV when stretched, so dE/d ln V is 1.00 eV and dE/dP is −15.3 meV per GPa.", "The gap stays direct, so the least direct gap has nearly the same slope."]}, "run_times": {"this_property": ["r²SCAN relaxation in a fixed cell, 8 runs (24 atoms, 84 k-points): from 22 s (2 steps) to 51 s (4 steps) on 16 vCPUs (AMD EPYC), summing to 4.4 min.", "r²SCAN single point with band energies, 3 runs (24 atoms, 20 k-points, bands at 14 k-points): 11 to 12 s each on 16 vCPUs (AMD EPYC), summing to 35 s.", "Together these used 80 vCPU-minutes."]}}